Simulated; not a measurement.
{"formula": "NbIr", "space_group": "P4/mmm", "property": "orbital make-up of the electronic states", "method": {"name": "r²SCAN, with Löwdin's projections of the states", "program": "our DFT code", "known_error": "In our tests on 61 crystals, our DFT code and VASP agreed within 0.05 eV on a centre and 1 point on a share nine times in ten, but another choice of orbitals often changes a share by 10 to 60% of itself, and typically moves a centre by 0.1 eV, or by 0.3 for an early metal's d and 0.7 for a metal's p."}, "notes": ["Our DFT code projects the states on free atoms' orbitals, made orthogonal by Löwdin's method, and our own script averages over energy, so counts and shares are approximate.", "A shell's centre is the mean energy of the middle 80% of its filled states, over all its element's atoms, and its marks are the means around their 10% and 90% points. Its count includes its share of the bonds, so a formally empty shell has one too.", "Energies are from the Fermi level, and states are counted down to −12 eV, or −17 for Nb 4d. A shell may have gaps between its marks, so its centre is a mean and needn't be a level. Weight in a distant band can pull a mark far out, and the centre too.", "Densities of states are of both spins, and are converged to about 5%, except beside narrow peaks and in dips. Those at the Fermi level are averaged over about 0.1 eV, so beside a steep edge they take in its tail.", "The rest of the states lies in shells that aren't named, such as most elements' outer s, or in no orbital, as between the atoms. Most metals' empty p shells aren't projected on, so their neighbours' counts and shares take in part of that weight.", "These states are calculated without spin–orbit coupling, which would split Ir 5d."], "values": {"filled_shells": {"Nb 4d": {"electrons_per_atom": 4.2, "centre_eV": -2.72, "lower_mark_eV": -5.4, "upper_mark_eV": -0.4}, "Ir 5d": {"electrons_per_atom": 7.9, "centre_eV": -3.22, "lower_mark_eV": -5.2, "upper_mark_eV": -1.1}}, "states_at_the_fermi_level_per_eV_per_atom": 0.75, "mean_states_per_eV_per_atom_in_ranges_from_the_fermi_level": {"−1.5 to 0 eV": 0.98, "−0.3 to 0 eV": 0.79, "0 to 0.3 eV": 0.76, "0 to 1.5 eV": 0.52}, "shares_at_the_fermi_level_percent": {"Nb 4d": 60, "Ir 5d": 27, "the rest": 13}, "states_at_the_fermi_level_per_eV_per_atom_of_its_element": {"Nb 4d": 0.9, "Ir 5d": 0.41}}, "structure": {"cell": {"a": 2.861, "c": 3.869}, "sites": [["Nb", "1a", 0, 0, 0], ["Ir", "1d", 0.5, 0.5, 0.5]], "relaxed_in": "r²SCAN", "starting_structure": "a measured one from the Crystallography Open Database"}, "ground_state": {"method": "r²SCAN", "program": "our DFT code", "energy_above_hull_meV_per_atom": 0, "magnetic_order": "none"}, "notes_on_the_results": {"notes": ["Within 1.5 eV of the Fermi level the density of states, per eV and atom and averaged over about 0.1 eV, is highest (1.26) at −0.60 eV. Within 1.5 eV of the Fermi level it is lowest (0.32) at +1.15 eV."]}, "run_times": {"this_property": ["Our DFT code, r²SCAN single point with density of states (2 atoms, 1,296 k-points, 8,993-point k-mesh for the density of states): 13 s on 4 vCPUs (Intel Xeon)."]}}